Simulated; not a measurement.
{"property": "capture of carriers at a defect's level", "host": "tetragonal SrTiO₃", "formula": "SrTiO3", "space_group": "I4/mcm", "defect": "Os on a site of Ti", "symbol": "Os_Ti", "level": "(+3/+2)", "series": ["Capture at the levels of Os_Ti in tetragonal SrTiO₃", "Capture at the (+3/+2) level of Os_Ti in tetragonal SrTiO₃, alone and with a neighbouring defect", "Capture at the (+3/+2) level of defects on a site of Ti in tetragonal SrTiO₃", "Capture at the (+3/+2) level of Os on a cation's site, in several hosts"], "method": "Every value is calculated by DFT, and not measured, in our plane-wave PAW DFT code. Each is under its method's name: the screened hybrid HSE06; DD-r²SCAN, which is r²SCAN with a share of 1/ε∞ = 0.177 of unscreened exact exchange; the middle-range hybrid HISS; or plain r²SCAN, whose gap is too narrow. The cell has 130 sites, on r²SCAN's lattice, with one mean-value k-point and smooth cutoffs centred on 510 eV (HSE06 and HISS) and 540 eV (DD-r²SCAN and r²SCAN). Each charge's start came from a search of many sites, shapes and spins in r²SCAN and HSE06. HSE06 relaxed those starts. To find two states that a downhill path joins, one charge's structure is then given the other charge and relaxed. Each method relaxed both states at those spins, and followed each along the line through the minima, with closed shells kept unpolarised. Lower electronic states were searched for at both minima's structures, and not at the other points. The points take a looser SCF tolerance than the default, which moved a test's energy by under 0.2 meV. Where the carrier leaves its orbital on the defect, the difference of the two curves is extended as a straight line. Levels have Kumagai and Oba's correction (Phys. Rev. B 89, 195205), and count from that method's own band edges. The ions beyond the cell are added, as a second vibration that a point charge displaces, to the relaxation energies, Huang–Rhys factors, light, barriers and cross-sections. Cross-sections follow Alkauskas, Yan and Van de Walle (Phys. Rev. B 90, 075202), on each method's anharmonic curves. All take HSE06's electron–phonon coupling with the bands within 26 meV of the edge, uncorrected for the cell's charge, and a point charge's Sommerfeld factor at HSE06's harmonic mean mass. That analysis is by our own code. There is no spin–orbit coupling, dispersion term, vibrational entropy or narrowing of the gap by vibrations.", "lab_check": {"result": "This kind missed most of the marks that were set before it was compared with measurements. Only its levels passed. The figures are HSE06's, mostly for Si, Ge and GaN, and no gate oxide or silicon nitride was checked.", "levels": "Passed in HSE06 and DD-r²SCAN, and missed in the other two. 55 of 57 were found, and missed by 0.13 eV on average (10% of the gap), and by up to 0.67. DD-r²SCAN's missed by 0.13, HISS's by 0.18 and r²SCAN's by 0.28. Differences within a host missed by 0.14 eV, which is 90% of their mean size, though those over 0.2 eV had the right sign in 93% of pairs. The only three in oxides (Ga₂O₃ and ZnO) were all about 0.4 eV too shallow (34 to 71% of their depth). HSE06's gaps of GaN and AlN are 8% too narrow, and the other hybrids' 5 to 16% too wide. Oxides' gaps may be further off.", "relaxation_energies": "Missed. 20 were too large by 0.17 eV on average (53% of the measured mean), as an offset and not a factor, and the other hybrids' were larger still. In GaN about 0.07 eV of that comes from how the measured ones are defined. Changes within a host were good to 28%, and those over 0.1 eV had the right sign in 96% of pairs. Ten phonon energies were 37% too low, largely as they leave out the ions beyond the cell.", "light": "Missed. All 16 energies were too low, by 0.45 eV on average (17%; DD-r²SCAN's missed by 12% and HISS's by 11%) and by up to 1.3 in ZnO, though changes over 0.2 eV within a host all had the right sign. Ten widths in GaN were within 11% on average, but their order was unreliable.", "cross_sections": "Missed badly. 30 of 44 got a value. The 16 that release under three times their relaxation energy were off by a median factor of 10, and by up to 10⁵. The other 14 were off by a median factor of about 6,000, and by up to 10¹⁰ or more, nearly all too low, as were all 7 at attractive centres.", "barriers": "Missed. The cross-sections' own had a value for only 11, which missed by 0.02 eV on average, or as much as their size. Of the 16 classical barriers on the curves, 8 were under 0.1 eV, and the rest were 0.12 to 2.3 eV. So a high barrier or a small cross-section here doesn't show that the real capture is slow."}, "known_error": "A random sample, of 69 levels of 25 defects, was repeated in HSE06 in a cell about twice as large, at one k-point. In gaps over 2 eV the levels moved by 0.3% of the gap on average, the relaxation energies by 1.5% of their mean and the barriers by 5% of theirs. In narrower gaps those were 1.3%, 7% and 27%, the last mostly in a few cases. Cross-sections typically moved under twofold, but at worst by over 10⁵ (in Ge). By the later, fuller set of those repeats, about one in nine distances between the minima, and one in seven Huang–Rhys factors, moved by 10% or more. Searching 26 crossings in all coordinates changed their barriers by about 20% of their mean, and lowered 5 by over 0.1 eV. In a small cell, VASP's HSE06 repeated 172 sums of the two relaxation energies to 0.3% of their mean in the wider gaps, and to 0.5% in the narrower. In one more it ended in another electronic state, and was 55% higher. A barrier that rests on an extended curve is rough. Searching 47 defects again, with three times the random moves, found a state that was over 0.1 eV lower at 5 of their 154 stable charges (3%), all in oxides.", "definitions": "Q is the mass-weighted distance along the straight line from the higher charge's minimum (x = 0) to the lower's (x = 1). A charge's relaxation energy is its energy at the other's structure above its own minimum. Its phonon energy is from the cell's curvature along Q about that minimum, and its Huang–Rhys factor counts the phonons in its relaxation. A barrier on the curves is the least classical energy at which the two states meet, with the carrier at its band's edge. Tunnelling or a crossing off the line can make a real activation energy far lower, and a repulsive centre's field adds to it. Marcus's is (released − λ)²/4λ, for the mean relaxation energy λ, where the two are within twofold. A capture is inverted if it releases more than the final charge's relaxation energy. Light's energies are vertical ones, between the level and that band's edge. They're given where they lie in the gap and both charges keep the carrier on the defect, and don't show that it glows. A width is at half height, for a Gaussian. It takes one vibration along the line for all those in the cell, and so is narrower than they would give wherever soft and stiff ones both take part. A cross-section is for direct capture by many phonons alone, into one final structure, and is the coefficient over √(3kT/m), with the density-of-states mass. It leaves out capture through excited or hydrogen-like states, other vibrations, Auger capture and light, so a real one can be far larger. The carrier is taken to be in its band, though many oxides trap holes by themselves. A host's atom between the sites, with an empty site beside it, has sometimes just swung aside by about 1 Å, with its bonds whole. A small v is a vacancy.", "notes_with_values_in_HSE06_unless_they_name_another_method": ["This host has a very soft polar vibration, so its values depend more than most on the cell and the lattice.", "Some of these results are doubtful; see the notes after them."], "band_gap_eV": {"HSE06": 3.35, "DD-r²SCAN": 3.75, "HISS": 4.06, "r²SCAN": 2.3}, "level_above_valence_band_eV": {"HSE06": 1.06, "DD-r²SCAN": 1.16, "HISS": 1.16, "r²SCAN": 0.68}, "distance_between_the_minima_u½Å": {"HSE06": 1.58, "DD-r²SCAN": 1.47, "HISS": 1.53, "r²SCAN": 1.62}, "longest_move_of_an_atom_Å": {"HSE06": 0.07, "DD-r²SCAN": 0.07, "HISS": 0.07, "r²SCAN": 0.07}, "part_of_each_relaxation_energy_from_ions_beyond_the_cell_eV": 0.31, "states": [{"charge": 3, "net_spin_μB": 1, "structure_in_HSE06": "One Os lies on a 6-fold site of Ti, with 6 O at 1.81 to 1.89 Å.", "relaxation_energy_eV": {"HSE06": 0.83, "DD-r²SCAN": 0.82, "HISS": 0.91, "r²SCAN": 0.69}, "phonon_energy_meV": {"HSE06": 42, "DD-r²SCAN": 45, "HISS": 47, "r²SCAN": 36}, "Huang_Rhys_factor": {"HSE06": 16.0, "DD-r²SCAN": 15.0, "HISS": 16.0, "r²SCAN": 14.0}}, {"charge": 2, "net_spin_μB": 2, "structure_in_HSE06": "One Os lies on a 6-fold site of Ti, with 6 O at 1.87 to 1.95 Å.", "relaxation_energy_eV": {"HSE06": 0.85, "DD-r²SCAN": 0.85, "HISS": 0.95, "r²SCAN": 0.72}, "phonon_energy_meV": {"HSE06": 43, "DD-r²SCAN": 46, "HISS": 47, "r²SCAN": 37}, "Huang_Rhys_factor": {"HSE06": 16.0, "DD-r²SCAN": 15.0, "HISS": 17.0, "r²SCAN": 14.0}}], "electron_capture": {"reaction": "Os_Ti(+3) + e⁻ → Os_Ti(+2)", "centre": "attractive", "energy_released_eV": {"HSE06": 2.29, "DD-r²SCAN": 2.6, "HISS": 2.89, "r²SCAN": 1.62}, "barrier_rests_on_an_extended_curve_in": "HSE06, DD-r²SCAN, HISS and r²SCAN", "Marcus's_barrier_eV": {"HSE06": 0.63, "DD-r²SCAN": 0.93, "HISS": 1.04, "r²SCAN": 0.3}, "emitted_light_eV": {"HSE06": 1.44, "DD-r²SCAN": 1.75, "HISS": 1.95, "r²SCAN": 0.9}, "its_width_at_0_K_eV": {"HISS": 0.57}, "absorbed_light_that_frees_the_carrier_eV": {"HSE06": 3.12, "DD-r²SCAN": 3.41, "HISS": 3.81}, "doubts_on_the_cross_section": "The coupling is that of one of several orbitals of nearly the same energy, so the carrier's own may differ. An attractive centre often captures much faster through its hydrogen-like states.", "direct_multiphonon_cross_section_at_300_K_cm²": {"HSE06": 1.8e-20, "DD-r²SCAN": 2.2e-22, "HISS": 3.1e-23, "r²SCAN": 7.5e-18}, "its_range_among_the_hybrids_in_decades": 2.8, "in_HSE06": {"coupling_eV_per_u½Å": 0.012, "coupling_taken_at": "Os_Ti(+2)", "Sommerfeld_factor_at_300_K": 1.7, "coefficient_at_300_K_cm³_per_s": 2.1e-13, "cross_section_cm²": {"150 K": 8.6e-21, "450 K": 6.4e-20}, "its_activation_energy_near_300_K_eV": 0.06}}, "hole_capture": {"reaction": "Os_Ti(+2) + h⁺ → Os_Ti(+3)", "centre": "repulsive", "energy_released_eV": {"HSE06": 1.06, "DD-r²SCAN": 1.16, "HISS": 1.16, "r²SCAN": 0.68}, "barrier_rests_on_an_extended_curve_in": "HSE06, DD-r²SCAN and HISS", "barrier_on_the_curves_eV": {"HSE06": 0.02, "DD-r²SCAN": 0.04, "HISS": 0.02, "r²SCAN": 0.0}, "Marcus's_barrier_eV": {"HSE06": 0.01, "DD-r²SCAN": 0.03, "HISS": 0.01, "r²SCAN": 0.0}, "emitted_light_eV": {"HSE06": 0.23, "DD-r²SCAN": 0.34, "HISS": 0.25}, "absorbed_light_that_frees_the_carrier_eV": {"HSE06": 1.91, "DD-r²SCAN": 2.0, "HISS": 2.11, "r²SCAN": 1.4}, "no_cross_section": "No usable electron–phonon coupling was obtained."}, "agreement_between_methods": {"the_level_lies": {"in the gap's lower half": "HSE06, DD-r²SCAN, HISS and r²SCAN"}, "the_lower_barrier_on_the_curves_is": {"the hole's": "HSE06, DD-r²SCAN, HISS and r²SCAN"}, "the_electron's_capture_is": {"inverted": "HSE06, DD-r²SCAN, HISS and r²SCAN"}, "the_hole's_capture_is": {"inverted": "HSE06, DD-r²SCAN and HISS", "not inverted": "r²SCAN"}, "range_of_λ_among_the_hybrids_as_percent_of_its_mean": 11}, "atoms_in_HSE06": {"orbital_that_takes_the_carrier": "By Löwdin's projections at x = 0.5 and one k-point, which can make like atoms differ, it has 44% on Os1 (mostly d), 13% on O1 (mostly p), 12% on O2 (mostly p), 10% on O4 (mostly p) and 9% on O5 (mostly p), and 1% on the half of the atoms that is furthest from the defect.", "bonds_and_near_distances_that_change_most_Å_from_+3_to_+2": ["Ti1–O5 2.116 → 1.994", "Ti2–O4 2.148 → 2.042", "Ti3–O2 2.209 → 2.112", "Ti4–O1 2.230 → 2.147", "O5–Os1 1.887 → 1.954", "O2–Os1 1.822 → 1.884"], "columns": "atom | place at x = 0, in Å from the defect's middle | move to x = 1, in Å | moments at x = 0 and 1, in μB | Bader charges likewise", "nearest_atoms": ["Os1 | 0.00 0.00 0.00 | 0.00 0.00 0.00 | 0.59 1.23 | 2.87 2.65", "O1 | 1.32 1.24 0.07 | 0.04 0.04 0.01 | -0.02 0.09 | -1.11 -1.20", "O2 | -1.34 -1.23 -0.04 | -0.05 -0.04 -0.01 | -0.02 0.08 | -1.12 -1.21", "O3 | 0.00 0.07 -1.87 | -0.01 0.01 0.01 | 0.10 0.09 | -1.17 -1.19", "O4 | 1.27 -1.38 -0.05 | 0.04 -0.04 -0.01 | 0.10 0.14 | -1.18 -1.25", "O5 | -1.29 1.38 0.06 | -0.05 0.05 0.01 | 0.09 0.12 | -1.19 -1.26", "O6 | -0.01 -0.07 1.89 | -0.01 -0.01 -0.01 | 0.09 0.09 | -1.20 -1.21", "Sr1 | -2.79 0.01 1.98 | 0.02 -0.01 -0.04 | 0.00 0.01 | 1.65 1.65", "Sr2 | 0.00 2.83 1.97 | 0.01 -0.02 -0.03 | 0.00 0.01 | 1.65 1.65", "Sr3 | 0.04 -2.83 1.98 | 0.00 0.02 -0.03 | 0.00 0.01 | 1.65 1.65", "Sr4 | -2.79 0.02 -2.04 | 0.02 -0.01 0.03 | 0.00 0.01 | 1.65 1.65", "Sr5 | 2.85 -0.03 1.99 | -0.02 0.01 -0.03 | 0.00 0.01 | 1.65 1.65", "Sr6 | 0.04 -2.82 -2.02 | 0.00 0.02 0.03 | 0.00 0.01 | 1.65 1.65", "Ti1 | -2.80 2.85 -0.07 | 0.05 -0.03 0.00 | 0.00 0.01 | 2.40 2.41", "Ti2 | 2.87 -2.81 -0.01 | -0.03 0.04 0.00 | 0.00 0.01 | 2.41 2.41", "Ti3 | -2.81 -2.88 -0.05 | 0.02 0.03 0.00 | 0.00 0.00 | 2.39 2.40", "Ti4 | 2.85 2.86 -0.05 | 0.00 -0.04 0.00 | 0.00 0.00 | 2.39 2.40"]}, "curves_in_HSE06": {"columns": "x | Q in u½Å | the cell's energy in eV above its own minimum, of Os_Ti(+3) | of Os_Ti(+2). Brackets mark a point that the curve leaves out, as one charge's electrons are changing their state there or before it, and a dash one that wasn't obtained.", "points": ["-2.10 | -3.31 | 2.618 | (4.905)", "-1.57 | -2.48 | 1.414 | (3.307)", "-1.05 | -1.65 | 0.610 | (2.049)", "-0.52 | -0.81 | 0.145 | (1.123)", "0.00 | 0.00 | 0.000 | (0.540)", "0.25 | 0.39 | 0.033 | 0.308", "0.50 | 0.79 | 0.131 | 0.137", "0.75 | 1.18 | 0.293 | 0.034", "1.00 | 1.58 | 0.517 | 0.000", "1.51 | 2.37 | (1.054) | 0.142", "2.04 | 3.21 | – | 0.606", "2.57 | 4.05 | – | 1.410", "3.11 | 4.90 | – | 2.615"]}, "host_crystal": {"primitive_cell_Å": ["-5.5178 0.0000 0.0000", "0.0000 -5.5178 0.0000", "2.7589 2.7589 3.9129"], "supercell_matrix": [[-2, 1, 0], [-1, -1, 1], [2, 1, 3]], "nearest_image_Å": 12.3, "means_over_directions_in_r²SCAN": {"optical_permittivity": 5.65, "static_permittivity": 335.0, "mean_longitudinal_optical_phonon_meV": 91}, "masses_of_one_band_and_valley_in_HSE06": {"electron": {"density_of_states": 1.0, "harmonic_mean": 0.59}, "hole": {"density_of_states": 3.2, "harmonic_mean": 1.2}}}, "notes_on_the_results": {"notes_with_values_in_HSE06_unless_they_name_another_method": ["In HSE06, DD-r²SCAN and r²SCAN the carrier changes its orbital on the defect between the minima. The curves keep to one orbital, so barriers beyond that change are less sure.", "In the search for starts, HSE06's perfect cell of this host gained energy by distorting, and a defect's two charges may take unequal parts of that gain."]}, "run_times": ["HSE06 relaxation and search for lower electronic states in our DFT code, 3 runs (130 atoms): 36 to 47 s each on one H100.", "HSE06 in our DFT code: both charges' relaxations, the points of both curves, and the searches for lower electronic states (130 atoms): 378 s on one H100.", "HSE06 relaxation of the perfect supercell, and band edges in the primitive cell, in our DFT code (130 atoms): 22 s on one H100.", "HSE06 electron–phonon couplings with the band edges in our DFT code (130 atoms): 147 s on one H100.", "DD-r²SCAN in our DFT code: both charges' relaxations, the points of both curves, and the searches for lower electronic states (130 atoms): 434 s on one H100.", "DD-r²SCAN relaxation of the perfect supercell, and band edges in the primitive cell, in our DFT code (130 atoms): 32 s on one H100.", "HISS in our DFT code: both charges' relaxations, the points of both curves, and the searches for lower electronic states (130 atoms): 348 s on one H100.", "HISS relaxation of the perfect supercell, and band edges in the primitive cell, in our DFT code (130 atoms): 38 s on one H100.", "r²SCAN in our DFT code: both charges' relaxations, the points of both curves, and the searches for lower electronic states (130 atoms): 1,049 s on 32 vCPUs (AMD EPYC 9755).", "r²SCAN relaxation of the perfect supercell, and band edges in the primitive cell, in our DFT code (130 atoms): 18 s on 32 vCPUs (Intel Xeon)."]}